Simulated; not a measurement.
{"formula": "LiYbF4", "space_group": "I4_1/a", "property": "magnetic ordering temperature, exchange couplings and magnons", "method": {"name": "r²SCAN fit to collinear orders' energies, with a classical Monte Carlo", "program": "The DFT code and UppASD 6.0.2", "known_error": "Our tests had too few crystals with such spins to give its error."}, "notes": ["These values belong to the calculated collinear order, which may well not be the real one, and another order would have others.", "The couplings are from the energies of collinear orders, with the relaxed crystal held. 12 runs were made, in cells of up to 24 atoms. The k-meshes have 40 to 75 points.", "The Curie–Weiss temperature is much rougher than an ordering temperature, and can have the wrong sign where couplings compete.", "With the same couplings, quantum spins S would have mean-field and Curie–Weiss temperatures (S + 1)/S times as large as these classical ones.", "The remaining notes are on the crystal's structure and ground state.", "r²SCAN binds trivalent Yb too weakly, by about 0.6 eV for each Yb atom beyond its usual error, and divalent YbCl₂ by 0.4, in our tests against measurement. It also puts Yb's filled 4f levels too high, which narrows the gap of a compound of divalent Yb or closes it.", "Beside the open 4f shell of trivalent Ce, Eu or Yb, the gap in r²SCAN usually opens at the 4f levels, and was 4 to 8 times too narrow in our tests on five oxides.", "With spin–orbit coupling a gap in r²SCAN is usually too narrow, so it needn't be nearer the real one than the gap without.", "r²SCAN can choose the wrong magnetic order, or give one to a crystal that really has none."], "caution": "The crystal's structure or ground state is in some doubt; see the notes after the results.", "structure": {"origin_choice": 2, "cell": {"a": 5.114, "c": 10.562}, "sites": [["Li", "4a", 0, 0.25, 0.125], ["Yb", "4b", 0, 0.25, 0.625], ["F", "16f", 0.1691, 0.0296, 0.7921]], "relaxed_in": "r²SCAN", "starting_structure": "a measured one from the Crystallography Open Database"}, "values": {"curie_temperature_K": null}, "measured": ["The measured magnetic order is antiferromagnetic, with k = (1, 0, 0), at 0.05 K, by neutron diffraction, on a powder (Babkevich et al., arXiv:1605.03443, 2016).", "The measured Néel temperature is 0.13 K, by ac susceptibility, on a single crystal (Babkevich et al., arXiv:1605.03443, 2016).", "A real order can be non-collinear, or repeat over a longer distance than any of the few arrangements that are calculated."], "ground_state": {"method": "r²SCAN", "program": "dft", "energy_above_hull_meV_per_atom": 0, "magnetic_order": "ferromagnetic", "kind_of_order_is_decided_in_this_method": false}, "notes_on_the_results": {"notes": ["Because of the f moments of Yb, none of the figures below is given as a value.", "They are fitted to E = −Σ J e·e over pairs of unit vectors, so a positive J favours parallel spins. There are 5 couplings, out to 7.2 Å, which take in those of longer bonds. Of the couplings, 1 is too small to tell from none, and taken as none. The fit has no separate term for one bond within that reach. The fit misses the energies by 0.00 meV per spin, where those energies span 0.11 meV per spin. The spins are Yb 1.0 μB, by the orders' net moments. Spin–orbit coupling is left out, and the functional describes the f moments of Yb badly, so what follows may be far from the truth.", "The chief couplings in meV, each with the first atom's number of such neighbours: Yb–Yb +0.03 (4 at 3.68 Å), 0.00 (4 at 5.11 Å), 0.00 (4 at 6.30 Å), 0.00 (8 at 6.40 Å).", "All of one atom's couplings add up to: Yb +0.12 meV.", "In the model this order is stable against every small turn, so no spiral, canting or other order lies lower.", "In a classical Monte Carlo (UppASD) it orders at 0.30 K, against 0.45 K in mean field. The Curie–Weiss temperature is +0.45 K.", "Magnons, by UppASD's linear spin-wave theory without anisotropy: their band is 0.42 meV wide, and the stiffness D of ħω = Dq² is 0.54 meV Å², the geometric mean of three principal values that run from 0.40 to 0.96. That is an exchange stiffness A of 0.00 pJ/m.", "The remaining notes are on the crystal's structure and ground state.", "The magnetic order is undecided, since the lowest states are too close to rank with confidence.", "The gap depends on the order: in r²SCAN and on the same k-points, another state, with opposed spins and no net moment, has a gap that is 0.05 eV wider."]}, "run_times": {"this_property": ["r²SCAN single point, 2 runs (12 atoms, 75 k-points, spin-polarised): 19 to 24 s each on 4 vCPUs (AMD EPYC).", "r²SCAN single point, 10 runs (24 atoms, spin-polarised): from 18 s (40 k-points) to 84 s (45 k-points) on 16 vCPUs (AMD EPYC), summing to 6.1 min.", "UppASD, classical Heisenberg Monte Carlo temperature scan with the model's ground state and spin waves (2 spins and 20 couplings per cell, supercells of some thousands of spins): 23 s on 16 vCPUs (AMD EPYC).", "Together these used 1.8 vCPU-hours."]}}